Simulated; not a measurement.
{"formula": "C12H9GdN2O8", "space_group": "Cc", "property": "band gap", "method": {"name": "HSE06, without phonons or spin–orbit coupling", "program": "dft", "known_error": "In our tests on 150 semiconductors to which it gave 1 to 4 eV, HSE06 missed the measured gap by 0.3 eV on average, and was up to about 1 eV too narrow in ionic ones."}, "notes": ["HSE06 with spin–orbit coupling isn't set up here for magnets.", "Coordinates of k are in the reciprocal axes of the conventional cell.", "The remaining notes are on the crystal's structure and ground state.", "r²SCAN+rVV10 can choose the wrong magnetic order, or give one to a crystal that really has none."], "caution": "The crystal's structure or ground state is in some doubt; see the notes after the results.", "values": {"band_gap_eV": 3.14, "gap_type": "direct", "valence_top_at": "zone-boundary point k = (0.5, 0.5, 0)", "conduction_bottom_at": "zone-boundary point k = (0.5, 0.5, 0)", "least_direct_gap_eV": 3.14, "band_gap_with_spin_orbit_eV": null}, "structure": {"cell": {"a": 17.571, "b": 10.232, "c": 7.278, "beta": 97.23}, "sites": [["N", "4a", 0, 0.0906, 0], ["N", "4a", 0.0276, 0.3217, 0.8662], ["H", "4a", 0.1172, 0.2152, 0.4132], ["H", "4a", 0.1102, 0.4042, 0.2329], ["H", "4a", 0.2054, 0.0943, 0.8815], ["H", "4a", 0.2281, 0.4547, 0.8023], ["H", "4a", 0.2386, 0.1379, 0.3235], ["H", "4a", 0.2594, 0.2243, 0.1585], ["H", "4a", 0.2823, 0.1988, 0.739], ["H", "4a", 0.3355, 0.0784, 0.7273], ["H", "4a", 0.488, 0.2645, 0.0255], ["Gd", "4a", 0.3944, 0.2397, 0.4553], ["C", "4a", 0.0131, 0.1415, 0.5025], ["C", "4a", 0.0361, 0.4449, 0.8118], ["C", "4a", 0.0691, 0.1057, 0.9421], ["C", "4a", 0.0837, 0.1301, 0.441], ["C", "4a", 0.0884, 0.2419, 0.8962], ["C", "4a", 0.107, 0.4965, 0.7826], ["C", "4a", 0.1139, 0.0065, 0.4123], ["C", "4a", 0.1639, 0.2898, 0.8805], ["C", "4a", 0.1711, 0.4191, 0.8189], ["C", "4a", 0.399, 0.4684, 0.1139], ["C", "4a", 0.465, 0.0241, 0.7798], ["C", "4a", 0.4734, 0.472, 0.0345], ["O", "4a", 0.1811, -0.0001, 0.3487], ["O", "4a", 0.2256, 0.2186, 0.9227], ["O", "4a", 0.2682, 0.2142, 0.2935], ["O", "4a", 0.3077, 0.1472, 0.6511], ["O", "4a", 0.36, 0.4279, 0.6096], ["O", "4a", 0.3808, 0.3626, 0.185], ["O", "4a", 0.4035, 0.0267, 0.3243], ["O", "4a", 0.4688, 0.1355, 0.7096]], "relaxed_in": "r²SCAN+rVV10", "starting_structure": "a measured one from the Crystallography Open Database"}, "ground_state": {"method": "r²SCAN+rVV10", "program": "dft", "energy_above_hull_meV_per_atom": 171, "band_gap_eV": 2.43, "magnetic_order": "ferromagnetic", "kind_of_order_is_decided_in_this_method": false}, "notes_on_the_results": {"notes": ["Both edges belong to the majority spin.", "The remaining notes are on the crystal's structure and ground state.", "The magnetic order is undecided, since the lowest states are too close to rank with confidence."]}, "run_times": {"this_property": ["HSE06 single point with band energies (64 atoms, 12 k-points, bands at 3 k-points, spin-polarised): 94 s on 32 vCPUs (AMD EPYC)."]}}